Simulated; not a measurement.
{"formula": "GaHSe", "space_group": "Cm", "property": "refractive index and optical absorption", "method": {"name": "r²SCAN+rVV10 by independent particles, moved to HSE06's gap, without excitons, local fields, phonons or spin–orbit coupling", "program": "dft", "known_error": "In our tests on 54 crystals with direct gaps over 1.2 eV, it missed the refractive index measured below the gap by 3% on average, while Abbe numbers were about a quarter too high, and absorption near the edge was often only half the measured."}, "notes": ["Local fields would lower the index and the absorption most for light polarised perpendicular to its layers. In our tests on four layered semiconductors, that index less the one within the layers was 0.2 to 0.6 too high, so a large birefringence may be half the real one, and a small one many times too small or of the wrong sign.", "The onsets share the error of HSE06's gap. In our tests on 150 semiconductors to which it gave 1 to 4 eV, HSE06 missed the measured gap by 0.3 eV on average, and was up to about 1 eV too narrow in ionic ones.", "The remaining notes are on the crystal's structure and ground state.", "The gap in r²SCAN+rVV10 is typically 20 to 30% too narrow, by our tests."], "caution": "Some of these results are doubtful; see the notes after them.", "structure": {"cell": {"a": 6.495, "b": 3.749, "c": 10.462, "beta": 90.42}, "sites": [["Ga", "2a", 0, 0, 0], ["Ga", "2a", 0.0027, 0, 0.2324], ["H", "2a", 0.0464, 0, 0.6291], ["H", "2a", 0.9396, 0, 0.6027], ["Se", "2a", 0.6655, 0, 0.8891], ["Se", "2a", 0.6707, 0, 0.3432]], "relaxed_in": "r²SCAN+rVV10", "starting_structure": "a calculated one from the Open Quantum Materials Database"}, "values": {"refractive_index_at_long_wavelengths": 2.36, "electronic_permittivity": 5.58, "refractive_index_at_589_nm": 2.51, "refractive_index_at_589_nm_by_polarisation": {"at 3° from c": 2.42, "along b": 2.56, "nearly perpendicular to the bc plane": 2.57}, "birefringence_at_long_wavelengths": 0.142, "birefringence_at_589_nm": 0.151, "abbe_number": 12, "onset_of_direct_absorption_at_1_per_μm_eV": 3.16, "onset_above_band_gap_eV": 0.31, "onset_of_direct_absorption_at_10_per_μm_eV": 3.72, "direct_absorption_at_589_nm_per_μm": 0, "efficiency_of_an_ideal_solar_cell_0.5_μm_thick_by_direct_absorption_percent": 3.5}, "ground_state": {"method": "r²SCAN+rVV10", "program": "dft", "energy_above_hull_meV_per_atom": 13, "magnetic_order": "none"}, "notes_on_the_results": {"notes": ["Every transition is moved up by 0.46 eV, which makes the least direct gap 2.90 eV, as in HSE06. The band gap in HSE06 is 2.85 eV, and without phonons nothing is absorbed between the two.", "The transition across r²SCAN+rVV10's least direct gap, at Γ, is allowed: its Kane energy 2|p|²/m is 1.28 eV, as a mean over polarisations.", "Some polarisation reaches 1 per μm at 2.94 eV, and at 3.55 eV all of them do, a spread of 0.61 eV. The first polarisation lies along c and the last along a, 89° apart.", "Up to 10 eV, the mean ε₂, smoothed by 0.1 eV, has peaks of 17 at 5.2 eV and 8.1 at 7.5 eV.", "Sunlight (AM1.5G) offers 2.7 mA/cm² above the band gap of 2.85 eV, of which a film 500 nm thick on a mirror, with no reflection at its front, absorbs 1.5. With only the radiative loss of a perfect absorber with that gap, a film's efficiency would be 3.5%.", "Spin–orbit coupling, which is left out, narrows the band gap by 0.05 eV, and may move the onsets by as much.", "The remaining notes are on the crystal's structure and ground state.", "The crystal's relaxation began in space group P1 with 6 atoms in the primitive cell, and ended within 0.03 Å of the higher symmetry of space group Cm."]}, "run_times": {"this_property": ["HSE06 single point with band energies (6 atoms, 72 k-points, bands at 5 k-points): 15 s on 16 vCPUs (AMD EPYC).", "r²SCAN+rVV10 single point with independent-particle optics (6 atoms, 160 k-points, 55 bands, k·p interpolation between the k-points): 44 s on 4 vCPUs (AMD EPYC).", "r²SCAN+rVV10 single point with independent-particle optics (6 atoms, 160 k-points, 1 k-point for the optics, 11 empty bands): 23 s on 4 vCPUs (AMD EPYC).", "Together these used 8.5 vCPU-minutes."]}}